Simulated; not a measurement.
{"formula": "MgNi2Ga2", "space_group": "P4/mbm", "property": "orbital make-up of the electronic states", "method": {"name": "r²SCAN, with Löwdin's projections of the states", "program": "our DFT code", "known_error": "In our tests on 61 crystals, our DFT code and VASP agreed within 0.05 eV on a centre and 1 point on a share nine times in ten, but another choice of orbitals often changes a share by 10 to 60% of itself, and typically moves a centre by 0.1 eV, or by 0.3 for an early metal's d and 0.7 for a metal's p."}, "notes": ["Our DFT code projects the states on free atoms' orbitals, made orthogonal by Löwdin's method, and our own script averages over energy, so counts and shares are approximate.", "A shell's centre is the mean energy of the middle 80% of its filled states, over all its element's atoms, and its marks are the means around their 10% and 90% points. Its count includes its share of the bonds, so a formally empty shell has one too.", "Energies are from the Fermi level, and states are counted down to −12 eV, or −17 for Ga 4s and Ga 4p. A shell may have gaps between its marks, so its centre is a mean and needn't be a level. Weight in a distant band can pull a mark far out, and the centre too.", "Densities of states are of both spins, and are converged to about 5%, except beside narrow peaks and in dips. Those at the Fermi level are averaged over about 0.1 eV, so beside a steep edge they take in its tail.", "The rest of the states lies in shells that aren't named, such as most elements' outer s, or in no orbital, as between the atoms. Most metals' empty p shells aren't projected on, so their neighbours' counts and shares take in part of that weight."], "structure": {"cell": {"a": 6.965, "c": 2.775}, "sites": [["Mg", "2a", 0, 0, 0], ["Ni", "4h", 0.1653, 0.6653, 0.5], ["Ga", "4g", 0.3674, 0.8674, 0]], "relaxed_in": "r²SCAN", "starting_structure": "a calculated one from the Alexandria database"}, "values": {"filled_shells": {"Ni 3d": {"electrons_per_atom": 9.0, "centre_eV": -2.14, "lower_mark_eV": -3.5, "upper_mark_eV": -1.1}, "Ga 4s": {"electrons_per_atom": 1.2, "centre_eV": -7.57, "lower_mark_eV": -10.7, "upper_mark_eV": -3.6}, "Ga 4p": {"electrons_per_atom": 2.7, "centre_eV": -4.19, "lower_mark_eV": -8.4, "upper_mark_eV": -1.2}}, "states_at_the_fermi_level_per_eV_per_atom": 0.29, "mean_states_per_eV_per_atom_in_ranges_from_the_fermi_level": {"−1.5 to 0 eV": 0.55, "−0.3 to 0 eV": 0.35, "0 to 0.3 eV": 0.28, "0 to 1.5 eV": 0.27}, "shares_at_the_fermi_level_percent": {"Ni 3d": 50, "Ga 4p": 30, "Ga 4s": 7, "the rest": 13}, "states_at_the_fermi_level_per_eV_per_atom_of_its_element": {"Ni 3d": 0.37, "Ga 4s": 0.051, "Ga 4p": 0.22}}, "ground_state": {"method": "r²SCAN", "program": "our DFT code", "energy_above_hull_meV_per_atom": 70, "magnetic_order": "none"}, "notes_on_the_results": {"notes": ["Within 1.5 eV of the Fermi level the density of states, per eV and atom and averaged over about 0.1 eV, is highest (1.55) at the lower end of that range. Within 1.5 eV of the Fermi level it is lowest (0.20) at +0.55 eV."]}, "run_times": {"this_property": ["Our DFT code, r²SCAN single point with density of states (10 atoms, 325 k-points, 2,400-point k-mesh for the density of states): 38 s on 16 vCPUs (Intel Xeon)."]}}